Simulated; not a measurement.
{"material": "amorphous ZnSnO₃", "defect": "F in place of O", "method": "These results are calculated by density functional theory, in the hybrid HSE06 unless a key names another functional. The film is modelled by 6 periodic cells, with no surface, which were chosen from 8 for a low energy and a wide gap. First the learned potential PET-MAD-S 1.6 quenched them from the melt at about 60 K/ps, with springs to keep hot anions from pairing. r²SCAN then aged each by keeping whichever of over 100 local disturbances lowered it, and r²SCAN+rVV10 relaxed it to zero stress. Plain r²SCAN then relaxed its atoms once more. Each site is a random O atom of a cell. The film only relaxes about the defect, and isn't melted or annealed with it, so an impurity that was there during growth may be bonded otherwise. Our plane-wave PAW DFT code relaxed each charge at fixed volume and spin, first in r²SCAN (500 eV) from distorted starts and from the neighbouring charges' structures, and then in HSE06 (450 eV) from the best of those, at the k-point (¼, ¼, ¼), with Γ too for the band edges. Spin–orbit coupling and zero-point motion are left out. Charged cells have Kumagai and Oba's correction, and vertical levels that of Gake et al., both in our own code, with the film's dielectric constants from perturbation theory in r²SCAN, at Γ in one to three of its cells.", "known_error": "In our tests, mostly on vacancies, H and main-group guests in oxides and nitrides, a site's thermodynamic level in HSE06 moved by 0.05 eV in VASP at the same structures (root mean square), by 0.2 in a cell four times as large, and by 0.2 with 60% more starts, which moved a mean of six sites by 0.1. Most hardly moved, and a few by 1 eV or more. Those starts moved HSE06's vertical levels by 0.4 eV, and formation energies in both HSE06 and r²SCAN by 0.2, apart from two sites in Si₃N₄. Where we compared them, HSE06's gaps of such cells lay from about 1.5 eV under measured ones (SiO₂ and AlN) to about 1 over (Nb₂O₅), so whether a level near an edge is in a real film's gap isn't settled.", "check_against_measurements": "In HSE06, eleven vertical levels in amorphous oxides were 0.9 eV from measured absorption, photoemission and detrapping energies (root mean square), which misses our bar of 0.6, though an absorption also has the attraction that these leave out. The error in a change was 1.2 eV, against 2.1 for predicting none. HSE06's thermodynamic levels in two silicate glasses failed against redox potentials in melts: under 80% of pairs were in order, and changes were worse than predicting none. A melt compensates each charge and these cells don't, and the errors follow the defect's charge, by about 1 eV for each unit.", "definitions": "A level is the Fermi level at which two relaxed charges are equal in energy, whatever barrier lies between them. A vertical level keeps the atoms of its first charge, and has no attraction between electron and hole. Each method's edges are its own highest filled and lowest empty levels of the same cell with nothing added. They can be tail states, and they and the film's own traps can lie on the miscoordinated atoms that a fast quench leaves. U is the level at which a charge gains an electron less that at which it loses one. It is given only at sites where every carrier is on or beside the defect, so its mean needn't be the difference of the mean levels. A carrier counts as spread if under about half of it lies in a sphere of 15 atoms' volume. So small a cell can't hold a shallow, hydrogen-like state. A state with no unpaired electron is spin-restricted. Each method has its own state of each charge, which is the lowest that it found, except that one with a spread carrier has to be 0.7 eV lower to count, and one with a carrier trapped elsewhere 0.5 eV. Charges that weren't tried can be lower, as the film itself can trap further carriers. A bond is any contact within 0.45 Å of the covalent radii's sum that no third atom bridges at over 80°. Formation energies have the Fermi level at the method's own valence edge, and exchange atoms with F₂ molecules and O₂ molecules. They leave out what the glass itself gained, where undoing the defect shows a gain. An atom's spin or share is that in its Voronoi cell.", "charges_tried": ["+1", "0", "−1"], "site": "3 of 6", "place_angstrom": [8.89, 2.28, 9.84], "bonds_of_the_O_that_was_there_in_r2scan": "Sn at 2.14, Zn at 2.14, Sn at 2.17, Sn at 2.28 Å", "the_host_cells_atoms_by_number_of_bonds_in_r2scan": {"O": {"2": 1, "3": 41, "4": 21}, "Sn": {"5": 8, "6": 13}, "Zn": {"3": 1, "4": 14, "5": 4, "6": 2}}, "structure_before_relaxing_made_from_the_r2scan_host": {"lattice_angstrom": [[10.747, 0.144, -0.182], [0.147, 10.526, 0.049], [-0.184, 0.046, 11.18]], "positions_angstrom": {"O1": [6.82, 2.32, 3.03], "O2": [4.35, 3.52, 1.99], "O3": [1.56, 0.94, 6.04], "O4": [7.08, 4.97, 2.16], "O5": [7.14, 5.18, 10.19], "O6": [6.42, 7.55, 11.11], "O7": [0.71, 6.9, 3.34], "O8": [3.23, 8.12, 7.2], "O9": [0.74, 7.63, 8.94], "O10": [10.51, 2.65, 7.23], "O11": [6.97, 9.9, 4.93], "O12": [10.38, 9.88, 4.13], "O13": [8.14, 3.71, 7.45], "O14": [9.22, 7.09, 1.08], "O15": [3.57, 2.72, 4.44], "O16": [8.65, 7.45, 4.79], "O17": [3.98, 8.42, 2.37], "O18": [5.56, 3.56, 8.51], "O19": [9.0, 10.28, 1.5], "O20": [3.34, 8.8, 10.35], "O21": [5.9, 2.5, 5.88], "O22": [1.92, 6.29, 5.55], "O23": [2.6, 9.15, 4.46], "O24": [1.3, 2.21, 9.91], "O25": [6.49, 4.95, 4.73], "O26": [5.84, 9.94, 0.78], "O27": [9.66, 2.1, 3.39], "O28": [3.05, 2.8, 7.58], "O29": [10.32, 4.84, 9.75], "O30": [3.14, 5.52, 3.11], "O31": [10.57, 8.87, 6.55], "O32": [1.15, 9.35, 1.92], "O33": [1.94, 5.27, 8.32], "O34": [4.54, 6.24, 0.67], "O35": [6.33, 1.92, 11.17], "O36": [4.6, 0.31, 3.54], "O37": [4.3, 4.94, 6.59], "O38": [1.01, 3.81, 4.9], "O39": [1.94, 10.29, 8.63], "O40": [1.55, 3.63, 1.38], "O41": [9.92, 10.72, 8.69], "O42": [3.38, 4.0, 10.57], "O43": [7.91, 9.71, 10.26], "O44": [10.13, 5.88, 6.5], "O45": [10.47, 9.08, 10.67], "O46": [4.6, 10.59, 6.8], "O47": [6.67, 6.29, 7.18], "O48": [10.79, 1.36, 0.62], "O49": [6.79, 7.93, 2.67], "O50": [8.1, 8.82, 7.16], "O51": [8.65, 0.95, 5.89], "O52": [4.24, 0.82, 9.42], "O53": [1.63, 6.42, 0.53], "O54": [9.17, 5.02, 3.72], "O55": [5.76, 8.98, 8.79], "O56": [9.34, 3.94, 0.85], "O57": [4.66, 6.38, 8.94], "O58": [1.47, 1.1, 3.34], "O59": [4.83, 7.46, 4.8], "O60": [6.83, 0.99, 8.24], "O61": [3.39, 1.13, 1.27], "O62": [8.62, 7.1, 9.06], "Sn63": [8.69, 1.75, 7.75], "Sn64": [4.8, 8.21, 0.55], "Sn65": [8.45, 3.46, 2.54], "Sn66": [10.47, 0.45, 2.45], "Sn67": [0.3, 7.62, 1.49], "Sn68": [7.52, 6.29, 3.62], "Sn69": [10.86, 5.73, 4.62], "Sn70": [1.47, 1.63, 7.98], "Sn71": [6.08, 0.25, 10.08], "Sn72": [10.66, 3.22, 10.93], "Sn73": [2.84, 7.24, 4.0], "Sn74": [9.73, 8.71, 8.5], "Sn75": [3.09, 5.03, 1.15], "Sn76": [2.69, 2.49, 2.64], "Sn77": [3.8, 9.54, 8.42], "Sn78": [9.28, 0.36, 10.7], "Sn79": [6.56, 6.97, 9.16], "Sn80": [8.96, 9.43, 5.39], "Sn81": [5.5, 9.03, 3.79], "Sn82": [6.33, 4.29, 6.68], "Sn83": [3.76, 4.58, 8.67], "Zn84": [6.49, 9.94, 7.06], "Zn85": [1.63, 7.0, 7.34], "Zn86": [8.45, 6.78, 6.69], "Zn87": [1.22, 9.57, 5.7], "Zn88": [3.29, 12.52, 10.73], "Zn89": [3.48, 0.83, 5.2], "Zn90": [1.49, 9.11, 10.17], "Zn91": [2.88, 10.1, 2.59], "Zn92": [0.2, 2.08, 5.11], "Zn93": [7.9, 8.67, 1.0], "Zn94": [4.91, 1.86, 7.58], "Zn95": [9.08, 5.74, -0.34], "Zn96": [4.62, 6.89, 6.7], "Zn97": [2.78, 4.05, 5.71], "Zn98": [1.08, 5.97, 9.87], "Zn99": [5.31, 3.67, 3.74], "Zn100": [6.99, 3.27, 9.94], "Zn101": [7.03, 1.41, 4.76], "Zn102": [5.46, 1.4, 1.66], "Zn103": [10.04, 4.49, 7.8], "Zn104": [6.26, 5.5, 0.57], "F105": [8.89, 2.28, 9.84]}}, "gap_in_hse06_ev": 2.51, "gap_in_r2scan_ev": 1.28, "levels": [{"charges": "+1/0", "above_valence_edge_in_hse06_ev": null, "below_conduction_edge_in_hse06_ev": null, "notes_on_hse06": ["Here there is no value, as a carrier is spread over the cell at charge 0."]}, {"charges": "0/−1", "above_valence_edge_in_hse06_ev": null, "below_conduction_edge_in_hse06_ev": null, "notes_on_hse06": ["Here there is no value, as a carrier is spread over the cell at charge 0 and −1."]}], "states_in_hse06": [{"charge": "+1", "unpaired_electrons": 0, "lowest_of_the_charges_tried_at_fermi_levels": "throughout the gap", "formation_energy_in_hse06_ev": -3.18, "formation_energy_in_r2scan_ev": -2.24, "correction_included_in_hse06_ev": 0.06, "bonds_of_the_added_F": "Sn at 2.17, Sn at 2.30 Å", "unpaired_electrons_tried_in_either_method": [0], "starts": {"HSE06": 1, "r²SCAN": 8}, "largest_force_ev_per_angstrom": 0.015, "relaxed_positions_of_atoms_that_moved_over_0.15_angstrom": {"O9": [0.61, 7.72, 9.01], "O13": [7.95, 3.6, 7.59], "O28": [3.06, 2.74, 7.76], "O29": [10.5, 4.91, 9.85], "O35": [7.25, 1.63, 10.75], "O38": [1.02, 3.95, 4.79], "O41": [9.78, 10.86, 8.78], "O43": [7.99, 9.51, 10.16], "O48": [10.59, 1.44, 0.62], "O60": [6.88, 0.91, 8.11], "Sn63": [8.71, 1.76, 7.56], "Sn71": [6.18, 0.11, 9.92], "Sn72": [10.81, 3.29, 10.99], "Sn74": [9.57, 8.79, 8.7], "Sn78": [9.05, 0.46, 10.78], "Zn85": [1.42, 7.21, 7.31], "Zn86": [8.49, 6.7, 6.85], "Zn92": [0.38, 2.17, 4.94], "Zn97": [2.86, 4.39, 5.26], "Zn98": [1.17, 6.13, 9.94], "Zn99": [5.42, 3.64, 3.63], "Zn100": [7.1, 3.31, 9.62], "Zn102": [5.51, 1.04, 1.87], "Zn103": [10.71, 4.59, 7.85], "F105": [9.27, 2.61, 9.63]}}, {"charge": "0", "unpaired_electrons": 1, "carriers": "some spread over the cell", "bonds_of_the_added_F": "Sn at 2.17, Sn at 2.31 Å", "atoms_with_most_spin": [{"atom": "Sn68", "spin": 0.03, "from_the_added_atom_angstrom": 6.6, "bonds": "O at 2.01, O at 2.02, O at 2.03, O at 2.03, O at 2.05 Å"}], "unpaired_electrons_tried_in_either_method": [1], "starts": {"HSE06": 3, "r²SCAN": 12}, "largest_force_ev_per_angstrom": 0.011, "relaxed_positions_of_atoms_that_moved_over_0.15_angstrom": {"O1": [6.83, 2.22, 2.92], "O9": [0.62, 7.73, 9.01], "O13": [7.95, 3.61, 7.59], "O16": [8.76, 7.35, 4.81], "O28": [3.06, 2.74, 7.76], "O29": [10.49, 4.92, 9.84], "O35": [7.25, 1.63, 10.75], "O38": [1.01, 3.96, 4.8], "O41": [9.78, 10.87, 8.78], "O43": [7.98, 9.51, 10.16], "O48": [10.59, 1.45, 0.62], "O60": [6.87, 0.91, 8.11], "Sn63": [8.71, 1.77, 7.56], "Sn71": [6.18, 0.11, 9.92], "Sn72": [10.81, 3.3, 10.99], "Sn74": [9.57, 8.79, 8.69], "Sn78": [9.04, 0.46, 10.78], "Zn85": [1.42, 7.21, 7.31], "Zn86": [8.48, 6.7, 6.85], "Zn92": [0.37, 2.18, 4.94], "Zn97": [2.86, 4.41, 5.23], "Zn98": [1.18, 6.13, 9.94], "Zn99": [5.42, 3.65, 3.61], "Zn100": [7.1, 3.31, 9.62], "Zn102": [5.5, 1.03, 1.87], "Zn103": [10.71, 4.59, 7.85], "F105": [9.27, 2.62, 9.63]}}, {"charge": "−1", "unpaired_electrons": 0, "carriers": "some spread over the cell", "bonds_of_the_added_F": "Sn at 2.17, Sn at 2.31 Å", "unpaired_electrons_tried_in_either_method": [0, 2], "starts": {"HSE06": 1, "r²SCAN": 24}, "largest_force_ev_per_angstrom": 0.011, "relaxed_positions_of_atoms_that_moved_over_0.15_angstrom": {"O1": [6.82, 2.21, 2.92], "O9": [0.63, 7.73, 9.01], "O13": [7.95, 3.61, 7.59], "O16": [8.78, 7.36, 4.81], "O22": [1.83, 6.41, 5.55], "O28": [3.06, 2.74, 7.76], "O29": [10.5, 4.93, 9.84], "O35": [7.25, 1.64, 10.74], "O38": [1.01, 3.97, 4.8], "O41": [9.78, 10.88, 8.78], "O43": [7.98, 9.52, 10.16], "O45": [10.43, 9.23, 10.71], "O48": [10.58, 1.45, 0.62], "O60": [6.87, 0.91, 8.1], "Sn63": [8.71, 1.77, 7.56], "Sn71": [6.18, 0.12, 9.92], "Sn72": [10.81, 3.31, 10.99], "Sn74": [9.58, 8.8, 8.69], "Sn78": [9.04, 0.47, 10.78], "Zn85": [1.42, 7.2, 7.31], "Zn86": [8.48, 6.71, 6.84], "Zn90": [1.44, 9.25, 10.19], "Zn92": [0.36, 2.19, 4.95], "Zn97": [2.86, 4.42, 5.21], "Zn98": [1.18, 6.14, 9.94], "Zn99": [5.42, 3.65, 3.59], "Zn100": [7.1, 3.31, 9.61], "Zn102": [5.49, 1.04, 1.87], "Zn103": [10.7, 4.59, 7.85], "F105": [9.27, 2.63, 9.63]}}]}